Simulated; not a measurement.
{"formula": "NdCoGe3", "space_group": "I4mm", "property": "electric field gradients and quadrupole couplings", "method": {"name": "r²SCAN", "program": "our DFT code", "known_error": "In our tests on 74 crystals, 83 quadrupole couplings of various elements lay typically 10% from the measured ones, and within 25% four times in five, though small ones can be far off."}, "notes": ["The gradients are for atoms at rest. Vzz is the tensor's principal value of largest size. A coupling is the size of eQVzz/h, for the isotope's tabulated quadrupole moment Q (Stone, IAEA, INDC(NDS)-0833, 2021). A site's number counts its element's sites in the structure's order.", "In our tests on five metals of lanthanides with 4f in the core, each relaxed in both codes, our DFT code's and VASP's gradients at atoms other than the lanthanide and Pt differed by up to a quarter, and small ones and their asymmetries by more.", "Any hyperfine field from the 4f moments of Nd is left out.", "The remaining notes are on the crystal's structure and ground state.", "Nd is calculated as trivalent, with its 4f electrons held in the core, so their moment and levels are left out. Its PAW file is pslibrary's, regenerated with an added f projector that was set by agreement with VASP."], "caution": "Some of these results are doubtful; see the notes after them.", "values": {"sites": {"Nd": {"Vzz_1e21_V_per_m2": null}, "Co": {"Vzz_1e21_V_per_m2": -2.68, "asymmetry": 0.0, "Vzz_axis": "along c (towards a neighbouring Ge)", "isotope": "59Co", "quadrupole_coupling_size_MHz": 27.2, "highest_NQR_line_MHz": 5.83}, "Ge1": {"Vzz_1e21_V_per_m2": -7.97, "asymmetry": 0.0, "isotope": "73Ge", "quadrupole_coupling_size_MHz": 37.8, "highest_NQR_line_MHz": 6.29}, "Ge2": {"Vzz_1e21_V_per_m2": 15.9, "asymmetry": 0.43, "isotope": "73Ge", "quadrupole_coupling_size_MHz": 75.4, "highest_NQR_line_MHz": 12.4}}}, "structure": {"cell": {"a": 4.297, "c": 9.807}, "sites": [["Nd", "2a", 0, 0, 0], ["Co", "2a", 0, 0, 0.3333], ["Ge", "2a", 0, 0, 0.5647], ["Ge", "4b", 0, 0.5, 0.2409]], "relaxed_in": "r²SCAN", "starting_structure": "a calculated one from the Materials Project"}, "ground_state": {"method": "r²SCAN", "program": "our DFT code", "energy_above_hull_meV_per_atom": 0, "magnetic_order_without_4f_moments": "none"}, "notes_on_the_results": {"notes": ["In 10²¹ V/m², Vzz comes out as +0.3 (asymmetry 0.00) at Nd. That isn't given as a value, since the 4f electrons are frozen as a round shell, which leaves out their own gradient.", "By Löwdin's projections, Co's d orbitals hold 8.04 electrons, and dxy + dx²−y² − (dxz + dyz)/2 − dz² is −0.07, with z along the axis of Vzz. These counts move charge from anions to cations, so they compare only between sites with like neighbours, and to about 0.03 electron. A positive imbalance makes Vzz more positive, but uneven p orbitals, which aren't counted, often outweigh it.", "At Ge1 and Ge2, a coarser mesh of k-points may change the gradient by up to a quarter, or by 0.04 × 10²¹ V/m² where it is small.", "The remaining notes are on the crystal's structure and ground state.", "Learned potentials relaxed some other structures of this formula and put them higher, and DFT didn't calculate them, so one may still be lower."]}, "run_times": {"this_property": ["Our DFT code, r²SCAN single point with electric field gradients, 2 runs (5 atoms): 31 s (2,025 k-points) and 58 s (4,500 k-points) on 4 vCPUs (AMD EPYC).", "Our DFT code, r²SCAN single point (5 atoms, 972 k-points): 26 s on 4 vCPUs (AMD EPYC).", "Together these used 7.7 vCPU-minutes."]}}